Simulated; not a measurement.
{"formula": "Zn3V4(PO4)6", "space_group": "P-1", "property": "surface energy and band edges", "of": {"face": "(0 1 -1)", "terminations": ["O, with Zn at 0.55 Å, 2 O at 1.35 Å, P at 1.47 Å, VO2 at 1.85 Å, PO at 2.16 Å, 2 O at 2.29 Å, V at 2.90 Å, PO2 at 3.10 Å, ZnO at 3.78 Å and O at 3.89 Å beneath it as cut", "O, with 2 O at 1.35 Å, P at 1.47 Å, VO2 at 1.85 Å, PO at 2.16 Å, 2 O at 2.29 Å, V at 2.90 Å, PO2 at 3.09 Å, ZnO at 3.78 Å and O at 3.89 Å beneath it as cut"]}, "method": {"name": "r²SCAN+U (U = 1 eV on V) on a slab", "program": "dft"}, "notes": ["The cut isn't flat, but goes round some atoms.", "The cut breaks 6.6 V–O (1.90 to 2.07 Å) and 5.0 Zn–O (1.97 to 2.26 Å) bonds per nm², for the two new faces together.", "The slab's two sides differ, so its energy and stress are their means, and any pair of numbers is in the order of the terminations.", "With a U, the d or f electrons at a face may have several states, and no other was sought.", "The slab is bare and stoichiometric. A learned potential (PET-OMat) chose its cut.", "The remaining notes are on the crystal's structure and ground state.", "In our tests on oxides, the gap in r²SCAN with a U missed measured ones by 0.5 eV on average, and was about as often too wide as too narrow.", "r²SCAN+U can choose the wrong magnetic order, or give one to a crystal that really has none."], "caution": "Some of these results are doubtful; see the notes after them.", "values": {"mean_surface_energy_J_per_m2": null, "ionisation_energy_eV": null, "electron_affinity_eV": null}, "structure": {"cell": {"a": 6.366, "b": 7.861, "c": 9.366, "alpha": 105.64, "beta": 108.58, "gamma": 101.09}, "sites": [["Zn", "1a", 0, 0, 0], ["Zn", "2i", 0.2831, 0.8129, 0.293], ["V", "2i", 0.0444, 0.7148, 0.5223], ["V", "2i", 0.3894, 0.4618, 0.1143], ["P", "2i", 0.0867, 0.5917, 0.8337], ["P", "2i", 0.2277, 0.1437, 0.7683], ["P", "2i", 0.3964, 0.2305, 0.3676], ["O", "2i", 0.0164, 0.1795, 0.6571], ["O", "2i", 0.0628, 0.5416, 0.6548], ["O", "2i", 0.1035, 0.7885, 0.9129], ["O", "2i", 0.1238, 0.5407, 0.1626], ["O", "2i", 0.2151, 0.9428, 0.708], ["O", "2i", 0.2286, 0.201, 0.9409], ["O", "2i", 0.2454, 0.2789, 0.4602], ["O", "2i", 0.2754, 0.0343, 0.2374], ["O", "2i", 0.3075, 0.5427, 0.9197], ["O", "2i", 0.3688, 0.762, 0.5059], ["O", "2i", 0.449, 0.3642, 0.2833], ["O", "2i", 0.4558, 0.2645, 0.7705]], "relaxed_in": "r²SCAN+U (U = 1 eV on V)", "starting_structure": "a measured one from the Crystallography Open Database", "slab": {"atoms": 148, "thickness_A": 27.0, "surface_cell": {"a": 6.37, "b": 9.65, "gamma": 78.8}}}, "ground_state": {"method": "r²SCAN+U", "program": "dft", "energy_above_hull_meV_per_atom": 0, "magnetic_order": "antiferromagnetic"}, "notes_on_the_results": {"notes": ["Those differ slightly, which adds to the error of any difference between the runs, and can by itself fail a check.", "As cut, the slab has an electric field inside, from a polar cut or from charge that passes between its sides, and it wasn't relaxed. Another termination of this face needn't have one. Such a field tilts a slab's levels, and makes its energy depend on its thickness. So its figures are unreliable, and none is given as a value."], "on_the_method": {"known_error": "None applies, since it gives no value."}}, "run_times": {"this_property": ["The learned potential PET-OMat, first guess at the structure, which DFT may not use (74 atoms): 22 s on 4 vCPUs (AMD EPYC).", "The learned potential PET-OMat, screening and relaxations of candidate slabs, 5 runs: from 8 s (at most 96 atoms) to 18 min (at most 200 atoms, 7 faces) on 16 vCPUs (AMD EPYC), summing to 30 min.", "r²SCAN+U relaxation in a fixed cell, 8 runs (spin-polarised): from 1.8 min (74 atoms, 6 k-points, cell with vacuum, 7 steps) to 18 min (222 atoms, 6 k-points, cell with vacuum, 8 steps) on 16 vCPUs (AMD EPYC), summing to 60 min.", "r²SCAN+U single point, 15 runs (spin-polarised): from 27 s (74 atoms, 24 k-points) to 18 min (148 atoms, 12 k-points, cell with vacuum) on 16 vCPUs (AMD EPYC), summing to 75 min.", "r²SCAN+U single point (148 atoms, 54 k-points, spin-polarised, cell with vacuum): 62 min on 32 vCPUs (Intel Xeon).", "r²SCAN+U single point with band energies, 4 runs (spin-polarised): from 26 s (74 atoms, 12 k-points, bands at 1 k-point) to 22 min (222 atoms, 8 k-points, bands at 17 k-points, cell with vacuum) on 16 vCPUs (AMD EPYC), summing to 52 min.", "HSE06 single point with band energies (74 atoms, 6 k-points, bands at 3 k-points, spin-polarised): 1.9 min on 32 vCPUs (AMD EPYC).", "HSE06 single point, with its SCF unconverged (148 atoms, 2 k-points, spin-polarised, cell with vacuum): 27 min on 32 vCPUs (Intel Xeon).", "HSE06 single point, 2 runs (148 atoms, 2 k-points, spin-polarised, cell with vacuum): 2.8 to 6.5 h each on 32 vCPUs.", "r²SCAN+U relaxation in a fixed cell (148 atoms, 3 k-points, spin-polarised, cell with vacuum, 10 steps): 2.9 h on 16 vCPUs (AMD EPYC).", "HSE06 single point, unfinished (74 atoms, 4 k-points, spin-polarised, cell with vacuum): 20 h on 16 vCPUs (AMD EPYC).", "Together these used 770 vCPU-hours.", "These runs were for 4 cuts of its faces together."]}}